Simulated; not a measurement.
{"formula": "Ca8N4S", "space_group": "F-43m", "property": "lattice thermal conductivity", "of": {"temperature_K": 300}, "method": {"name": "the phonons' Boltzmann equation with three-phonon, four-phonon and isotope scattering, and wave-like tunnelling between branches, on forces from r²SCAN", "program": "The DFT code, phono3py 4.13 and FourPhonon 1.3, with our own scripts for the force constants", "known_error": "In our test of r²SCAN near 300 K on 44 crystals that are bonded in three dimensions, it lay typically 13% above single crystals' measured values and 50% above polycrystals', and one in ten was off by a factor of 2."}, "notes": ["The crystal is taken as perfectly ordered, and any mixing of its elements on one kind of site, as in a solid solution, would usually lower the conductivity, and greatly if their masses differ widely.", "The conductivity is a mean over directions, for the perfect lattice as it is at 0 K, whether or not that survives to this temperature.", "The force constants were fitted to the forces in 60 randomly displaced supercells, with Born charges found by perturbation theory with r²SCAN.", "The strongest bonds set the cubic forces' share, which says little of a loosely held atom.", "The carriers' medians are weighted by the heat that each mode carries, and that of the free path needn't be the product of the other two. These medians follow whichever modes still carry the heat, so more scattering can raise them.", "Branches are counted from the lowest at each wavevector.", "The phonons' mesh has 729 wavevectors, and a listed mode's share of the heat is that of all its equivalent wavevectors together. The modes nearest Γ also stand for the longer waves that the mesh misses, so their shares, and those of the lowest frequencies, depend on the mesh.", "Tunnelling between branches is in the conductivity, and is left out of the shares of the heat and of the medians.", "An element's sites are numbered in the order in which the structure lists them.", "Wavevectors q are in the reciprocal axes of the conventional cell."], "values": {"conductivity_W_per_m_K": 3.6, "isotopically_pure_conductivity_W_per_m_K": 3.6, "conductivity_in_100_nm_grains_W_per_m_K": 2.5, "frequency_below_which_heat_is_carried_in_100_nm_grains_cm-1": {"50%": 65, "90%": 184}, "percent_of_heat_by_the_lowest_three_branches_in_100_nm_grains": 81, "lattice_thermal_diffusivity_mm2_per_s": 2.2, "isochoric_heat_capacity_MJ_per_m3_K": 1.62, "heat_carriers": {"median_free_path_nm": 33, "median_speed_km_per_s": 3.4, "median_lifetime_ps": 9.0, "percent_of_heat_capacity_that_carries_half_the_heat": 0.81}, "frequency_below_which_heat_is_carried_cm-1": {"50%": 54, "90%": 131}, "percent_of_heat_by_frequency_cm-1": {"0 to 25": 12, "25 to 50": 35, "50 to 75": 27, "75 to 100": 11, "100 to 125": 3, "125 to 150": 3, "150 to 175": 1, "175 to 200": 2, "200 to 225": 1, "over 225": 5}, "percent_of_heat_by_branch": {"1": 24, "2": 31, "3": 32, "4": 1, "5": 2, "6": 1, "7 to 39": 9}, "modes_that_carry_the_most_heat": [{"branch": 3, "at": "q = (1/9, 1/9, 1/9)", "equivalent_wavevectors": 8, "frequency_cm-1": 39, "speed_km_per_s": 6.3, "lifetime_ps": 26, "percent_of_heat": 9.2}, {"branch": 3, "at": "q = (1/3, 1/9, 1/9)", "equivalent_wavevectors": 24, "frequency_cm-1": 66, "speed_km_per_s": 5.4, "lifetime_ps": 9.3, "percent_of_heat": 5.2}, {"branch": 3, "at": "q = (2/9, 0, 0)", "equivalent_wavevectors": 6, "frequency_cm-1": 37, "speed_km_per_s": 5.2, "lifetime_ps": 30, "percent_of_heat": 5.0}, {"branch": 1, "at": "q = (1/3, 1/9, 1/9)", "equivalent_wavevectors": 24, "frequency_cm-1": 33, "speed_km_per_s": 3.5, "lifetime_ps": 19, "percent_of_heat": 4.2}, {"branch": 3, "at": "q = (2/9, 2/9, 0)", "equivalent_wavevectors": 12, "frequency_cm-1": 58, "speed_km_per_s": 5.3, "lifetime_ps": 12, "percent_of_heat": 3.5}, {"branch": 2, "at": "q = (1/9, 1/9, 1/9)", "equivalent_wavevectors": 8, "frequency_cm-1": 15, "speed_km_per_s": 2.4, "lifetime_ps": 65, "percent_of_heat": 3.3}, {"branch": 1, "at": "q = (1/9, 1/9, 1/9)", "equivalent_wavevectors": 8, "frequency_cm-1": 15, "speed_km_per_s": 2.4, "lifetime_ps": 65, "percent_of_heat": 3.3}, {"branch": 2, "at": "q = (2/9, 2/9, 0)", "equivalent_wavevectors": 12, "frequency_cm-1": 36, "speed_km_per_s": 3.6, "lifetime_ps": 22, "percent_of_heat": 2.9}], "heat_capacity_weighted_anharmonic_linewidth_percent_of_frequency": 3.3, "cubic_forces_at_classical_thermal_displacements_percent_of_harmonic": 20, "four_phonon_percent_of_heat_carrying_phonons_scattering": 4, "tunnelling_percent_of_conductivity": 11}, "structure": {"cell": {"a": 10.53}, "sites": [["Ca", "16e", 0.1445, 0.1445, 0.1445], ["Ca", "16e", 0.6082, 0.6082, 0.6082], ["N", "16e", 0.376, 0.376, 0.376], ["S", "4a", 0, 0, 0]], "relaxed_in": "r²SCAN", "starting_structure": "a calculated one from the Alexandria database"}, "ground_state": {"method": "r²SCAN", "program": "dft", "energy_above_hull_meV_per_atom": 55, "magnetic_order": "none"}, "notes_on_the_results": {"notes": ["The conductivity would be 3% higher without four-phonon scattering, and 1% lower in the relaxation-time approximation.", "Our own correction for the longest sound waves, which phono3py's mesh samples poorly, gives 12% of the conductivity.", "The grains' walls are taken to scatter every phonon. The conductivity in grains includes 0.34 W/(m K) of tunnelling, which was calculated again with the walls' scattering added to the modes' widths.", "Tunnelling isn't calculated again for the mean values without four-phonon scattering and with one isotope of each element, but is held at 0.37 W/(m K).", "By the fitted force constants, the lowest optical mode at Γ is 126 cm⁻¹, with 52% of its kinetic energy on Ca (32% on Ca1 and 20% on Ca2) and 46% on S; and the lowest mode of the waves that double the cell, at L, is 50 cm⁻¹, moving the atoms mostly across the wavevector, with 76% of its kinetic energy on Ca (44% on Ca1 and 31% on Ca2), 13% on S and 12% on N. A mode can be low because its atoms are heavy, so these shares needn't show which atom is held most loosely.", "A separate calculation of its harmonic spectrum, by frozen waves, found no imaginary mode at its own wavevectors.", "The remaining notes are on the crystal's structure and ground state.", "At its size, the gap in r²SCAN is typically 20 to 40% too narrow, by our tests, and can be under half the real one."]}, "run_times": {"this_property": ["Drawing of randomly displaced supercells: 1 s on 4 vCPUs (AMD EPYC).", "r²SCAN single point, 64 runs: from 10 s (39 atoms, 9 k-points) to 27 s (65 atoms, 12 k-points) on 16 vCPUs (AMD EPYC), summing to 17 min.", "r²SCAN DFPT permittivity and Born charges with their ground state (13 atoms, 5×5×5 k-mesh, further k-points of its own for the field's response): 18 s on 16 vCPUs (AMD EPYC).", "phono3py and FourPhonon, phonon Boltzmann transport with three-phonon scattering and randomly sampled four-phonon processes, after a fit of force constants to given forces (13 atoms, 729 three-phonon q-points): 85 s on 16 vCPUs (AMD EPYC).", "Together these used 5.1 vCPU-hours."]}}